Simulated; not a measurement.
{"formula": "RuIrZnGa", "space_group": "F-43m", "property": "Mössbauer parameters", "of": {"nucleus": "99Ru"}, "method": {"name": "r²SCAN", "program": "dft", "known_error": "In our tests its isomer shifts missed 11 measured ones by 0.06 mm/s on average, of a range of 1.9."}, "notes": ["The parameters are for atoms at rest. Velocities are for the γ ray of 89.4 keV.", "The hyperfine field rests on the calculated magnetic order, leaves out its orbital and dipolar parts, which can be as large, and isn't given as a value. In our tests on two oxides, with parallel spins, it was 0.9 and 2.9 times the measured one.", "The isomer shift is against Ru metal, from the density at the nucleus by a straight line that is fitted to the measured shifts of 11 sites. Four of those are complex ions, which we calculated in salts of our own choice.", "The values leave out spin–orbit coupling."], "caution": "The crystal's structure or ground state is in some doubt; see the notes after the results.", "values": {"sites": {"Ru": {"isomer_shift_mm_per_s": -0.65, "quadrupole_coupling_mm_per_s": 0, "contact_hyperfine_field_T": null}}}, "structure": {"cell": {"a": 6.002}, "sites": [["Ru", "4a", 0, 0, 0], ["Ir", "4b", 0.5, 0.5, 0.5], ["Zn", "4c", 0.25, 0.25, 0.25], ["Ga", "4d", 0.75, 0.75, 0.75]], "relaxed_in": "r²SCAN", "starting_structure": "a calculated one from the Alexandria database"}, "ground_state": {"method": "r²SCAN", "program": "dft", "energy_above_hull_meV_per_atom": 73, "magnetic_order": "ferromagnetic", "kind_of_order_is_decided_in_this_method": false}, "notes_on_the_results": {"notes": ["At Ru the calculation gives a contact hyperfine field of −2.3 T, counted as positive along the crystal's net spin moment.", "By Löwdin's projections, Ru's d orbitals hold 7.66 electrons. These counts move charge from anions to cations, so they compare only between sites with like neighbours, and to about 0.03 electron.", "The remaining notes are on the crystal's structure and ground state.", "The magnetic order is undecided, since the lowest states are too close to rank with confidence. DFT often gives a metal weak moments that the real one lacks, so this one's may not be real.", "The moments vanish in a run with spin–orbit coupling, so the magnetic order that is given may exist only without it."]}, "run_times": {"this_property": ["r²SCAN single point with electric field gradients (4 atoms, 26×26×26 k-mesh, spin-polarised): 51 s on 16 vCPUs (AMD EPYC).", "r²SCAN single point with electric field gradients (4 atoms, 19×19×19 k-mesh, spin-polarised): 87 s on 4 vCPUs (AMD EPYC).", "r²SCAN single point (4 atoms, 16×16×16 k-mesh, spin-polarised): 78 s on 4 vCPUs (AMD EPYC).", "Together these used 25 vCPU-minutes."]}}